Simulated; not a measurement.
{"formula": "Pt9ZnGa2", "space_group": "P4/mmm", "property": "electric field gradients and quadrupole couplings", "method": {"name": "r²SCAN", "program": "dft", "known_error": "These runs use's own PAW data, which differ from the ground state's."}, "notes": ["The gradients are for atoms at rest. Vzz is the tensor's principal value of largest size. A coupling is the size of eQVzz/h, for the isotope's tabulated quadrupole moment Q (Stone, IAEA, INDC(NDS)-0833, 2021). A site's number counts its element's sites in the structure's order.", "Spin–orbit coupling is left out, which can move the gradients at and beside Pt. In our tests it moved some heavy elements' by next to nothing, and Bi's in Bi₂Se₃ by over half."], "caution": "Some of these results are doubtful; see the notes after them.", "structure": {"cell": {"a": 3.902, "c": 11.724}, "sites": [["Pt", "1a", 0, 0, 0], ["Pt", "2e", 0, 0.5, 0.5], ["Pt", "2g", 0, 0, 0.3336], ["Pt", "4i", 0, 0.5, 0.1665], ["Zn", "1c", 0.5, 0.5, 0], ["Ga", "2h", 0.5, 0.5, 0.3316]], "relaxed_in": "r²SCAN", "starting_structure": "a calculated one from the Alexandria database"}, "values": {"sites": {"Pt1": {"Vzz_1e21_V_per_m2": -9.49, "asymmetry": 0.0, "Vzz_axis": "along c"}, "Pt2": {"Vzz_1e21_V_per_m2": -13.6, "asymmetry": 0.07, "Vzz_axis": "at right angles to c"}, "Pt3": {"Vzz_1e21_V_per_m2": -13.1, "asymmetry": 0.0, "Vzz_axis": "along c"}, "Pt4": {"Vzz_1e21_V_per_m2": -10.7, "asymmetry": 0.04, "Vzz_axis": "at right angles to c"}, "Zn": {"Vzz_1e21_V_per_m2": 0.1, "asymmetry": 0.0, "isotope": "67Zn", "quadrupole_coupling_size_MHz": 0.298, "highest_NQR_line_MHz": 0.089}, "Ga": {"Vzz_1e21_V_per_m2": -0.08, "asymmetry": 0.0, "isotope": "69Ga", "quadrupole_coupling_size_MHz": 0.329, "highest_NQR_line_MHz": 0.165}}}, "ground_state": {"method": "r²SCAN", "program": "dft", "energy_above_hull_meV_per_atom": 18, "magnetic_order": "none"}, "notes_on_the_results": {"notes": ["By Löwdin's projections in the DFT code, Pt2's d orbitals hold 8.94 electrons, and dxy + dx²−y² − (dxz + dyz)/2 − dz² is +0.06, with z along the axis of Vzz; Pt3's d orbitals hold 8.95 electrons, and dxy + dx²−y² − (dxz + dyz)/2 − dz² is +0.05, with z along the axis of Vzz; Pt4's d orbitals hold 8.99 electrons, and dxy + dx²−y² − (dxz + dyz)/2 − dz² is +0.09, with z along the axis of Vzz. These counts move charge from anions to cations, so they compare only between sites with like neighbours, and to about 0.03 electron. A positive imbalance makes Vzz more positive, but uneven p orbitals, which aren't counted, often outweigh it.", "The gradient at Pt1, Pt2, Pt3 and Pt4 is what is left of large parts that cancel.", "At Zn and Ga, a coarser mesh of k-points may change the gradient by up to a quarter, or by 0.04 × 10²¹ V/m² where it is small.", "We haven't compared a gradient at Pt1, Pt2, Pt3 and Pt4 with measurement, so the known error doesn't cover it."]}, "run_times": {"this_property": ["r²SCAN single point with electric field gradients (12 atoms, 1,024 k-points): 75 s on 4 vCPUs (Intel Xeon).", "r²SCAN single point with electric field gradients on a coarser k-mesh as a check (12 atoms, 486 k-points): 24 s on 4 vCPUs (Intel Xeon).", "r²SCAN single point (12 atoms, 486 k-points): 27 s on 4 vCPUs (AMD EPYC).", "Together these used 8.4 vCPU-minutes."]}}